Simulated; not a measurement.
{"formula": "La2Mg2Rh4B", "space_group": "I4/mmm", "property": "orbital make-up of the electronic states", "method": {"name": "r²SCAN, with Löwdin's projections of the states", "program": "our DFT code", "known_error": "In our tests on 61 crystals, our DFT code and VASP agreed within 0.05 eV on a centre and 1 point on a share nine times in ten, but another choice of orbitals often changes a share by 10 to 60% of itself, and typically moves a centre by 0.1 eV, or by 0.3 for an early metal's d and 0.7 for a metal's p."}, "notes": ["Our DFT code projects the states on free atoms' orbitals, made orthogonal by Löwdin's method, and our own script averages over energy, so counts and shares are approximate.", "A shell's centre is the mean energy of the middle 80% of its filled states, over all its element's atoms, and its marks are the means around their 10% and 90% points. Its count includes its share of the bonds, so a formally empty shell has one too.", "Energies are from the Fermi level, and states are counted down to −12 eV, or −17 for La 5d and B 2p. A shell may have gaps between its marks, so its centre is a mean and needn't be a level. Weight in a distant band can pull a mark far out, and the centre too.", "Densities of states are of both spins, and are converged to about 5%, except beside narrow peaks and in dips. Those at the Fermi level are averaged over about 0.1 eV, so beside a steep edge they take in its tail.", "The rest of the states lies in shells that aren't named, such as most elements' outer s, or in no orbital, as between the atoms. Most metals' empty p shells aren't projected on, so their neighbours' counts and shares take in part of that weight.", "The d shell of La is wide enough to take in part of the neighbours' states, so its weight in the filled states and at the Fermi level can be too high.", "The f shell of La is empty in the free atom, so its count is mixed in from other states, and its weight in the filled states and at the Fermi level depends much on the projection."], "values": {"filled_shells": {"La 5d": {"electrons_per_atom": 2.3, "centre_eV": -2.98, "lower_mark_eV": -4.8, "upper_mark_eV": -1.1}, "La 4f": {"electrons_per_atom": 0.2, "centre_eV": -2.26, "lower_mark_eV": -3.6, "upper_mark_eV": -0.7}, "Rh 4d": {"electrons_per_atom": 8.4, "centre_eV": -2.75, "lower_mark_eV": -4.4, "upper_mark_eV": -1.6}, "B 2p": {"electrons_per_atom": 2.6, "centre_eV": -4.23, "lower_mark_eV": -5.5, "upper_mark_eV": -0.8}}, "states_at_the_fermi_level_per_eV_per_atom": 0.5, "mean_states_per_eV_per_atom_in_ranges_from_the_fermi_level": {"−1.5 to 0 eV": 0.32, "−0.3 to 0 eV": 0.36, "0 to 0.3 eV": 0.6, "0 to 1.5 eV": 0.55}, "shares_at_the_fermi_level_percent": {"Rh 4d": 37, "La 5d": 17, "B 2p": 17, "La 4f": 3, "the rest": 25}, "states_at_the_fermi_level_per_eV_per_atom_of_its_element": {"La 5d": 0.39, "La 4f": 0.056, "Rh 4d": 0.42, "B 2p": 0.77}}, "structure": {"cell": {"a": 6.387, "c": 7.934}, "sites": [["La", "4d", 0, 0.5, 0.25], ["Mg", "4e", 0, 0, 0.3143], ["Rh", "8h", 0.2332, 0.2332, 0], ["B", "2a", 0, 0, 0]], "relaxed_in": "r²SCAN", "starting_structure": "a calculated one from the Alexandria database"}, "ground_state": {"method": "r²SCAN", "program": "our DFT code", "energy_above_hull_meV_per_atom": 94, "magnetic_order": "none"}, "notes_on_the_results": {"notes": ["Within 1.5 eV of the Fermi level the density of states, per eV and atom and averaged over about 0.1 eV, is highest (0.76) at the lower end of that range. Within 1.5 eV of the Fermi level it is lowest (0.16) at −0.65 eV."]}, "run_times": {"this_property": ["Our DFT code, r²SCAN single point with density of states (9 atoms, 8×8×8 k-mesh, 15×15×15 k-mesh for the density of states): 16 s on 16 vCPUs (AMD EPYC)."]}}